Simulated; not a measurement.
{"formula": "KCaSbS4", "space_group": "P2_1/m", "property": "relaxed structure and formation energy", "method": {"name": "r²SCAN+rVV10", "program": "dft"}, "notes": ["The values with spin–orbit coupling rest on a further run, with no atom moved. All the others leave it out.", "The hull is built from a list of measured and predicted phases of these elements, in the same method. Most of those were relaxed by a learned potential and then loosely by DFT, which in a few left the potential's cell as it was.", "A label such as S1 counts that element's sites, in the structure's order.", "The formation energy is relative to bcc K, fcc Ca, rhombohedral Sb and orthorhombic S₈.", "Our list of phases has no other structure of this formula, so none was compared.", "The gap in r²SCAN+rVV10 is typically 20 to 30% too narrow, by our tests."], "structure": {"cell": {"a": 6.809, "b": 6.88, "c": 8.524, "beta": 107.07}, "sites": [["K", "2e", 0.2513, 0.25, 0.442], ["Ca", "2e", 0.273, 0.25, 0.9439], ["Sb", "2e", 0.7298, 0.25, 0.8215], ["S", "2e", 0.9421, 0.25, 0.09], ["S", "2e", 0.9312, 0.25, 0.6452], ["S", "4f", 0.5019, 0.4901, 0.2217]], "relaxed_in": "r²SCAN+rVV10", "before_relaxation": {"source": "a guess, made by putting other elements into a known structure and scaling its cell", "space_group": "P2_1/m", "cell": {"a": 6.767, "b": 6.904, "c": 9.021, "beta": 107}, "sites": [["K", "2e", 0.2362, 0.25, 0.4351], ["Ca", "2e", 0.2665, 0.25, 0.9509], ["Sb", "2e", 0.712, 0.25, 0.8206], ["S", "2e", 0.8904, 0.25, 0.057], ["S", "2e", 0.9029, 0.25, 0.6714], ["S", "4f", 0.4904, 0.5058, 0.222]]}}, "values": {"formation_energy_eV_per_atom": -1.152, "energy_above_hull_meV_per_atom": 55, "cohesive_energy_eV_per_atom": 3.76, "band_gap_eV": 2.33, "gap_is_direct": false, "least_direct_gap_eV": 2.36, "density_g_per_cm3": 2.86, "volume_Å3_per_atom": 27.27, "magnetic_order": "none", "formation_energy_with_spin_orbit_eV_per_atom": -1.149, "band_gap_with_spin_orbit_eV": 2.34, "least_direct_gap_with_spin_orbit_eV": 2.37, "dimensions_of_bonding": 3, "is_polar": false, "nearest_neighbours_Å": {"Sb–S": 2.31, "Ca–S": 2.88, "K–S": 3.12}, "neighbours": {"K": "8 S at 3.12 to 3.66 Å", "Ca": "6 S at 2.88 to 2.97 Å [CaS₆ trigonal prism]", "Sb": "4 S (1 at 2.31, 1 at 2.32 and 2 at 2.34 Å) [SbS₄ tetrahedron, angles 100 to 113°]", "S1": "1 Sb at 2.32 Å, 1 Ca at 2.88 Å and 1 K at 3.12 Å", "S2": "1 Sb at 2.31 Å, 1 Ca at 2.90 Å and 3 K (1 at 3.16 and 2 at 3.66 Å)", "S3": "1 Sb at 2.34 Å, 2 Ca at 2.93 and 2.97 Å and 2 K at 3.32 and 3.38 Å"}, "shortest_distances_of_other_pairs_Å": {"Ca–Sb": 3.54, "K–Sb": 3.86}, "lowest_mixture_of_other_formulas": [{"formula": "KSbS2", "space_group": "C2/c", "share_of_atoms": 0.571, "formation_energy_eV_per_atom": -0.869, "structure_is_from": "the Materials Project"}, {"formula": "CaS", "space_group": "Fm-3m", "share_of_atoms": 0.286, "formation_energy_eV_per_atom": -2.485, "structure_is_from": "the Materials Project"}, {"formula": "S", "share_of_atoms": 0.143}], "energy_above_that_mixture_meV_per_atom": 55}, "notes_on_the_results": {"notes": ["DFT reaches this structure both by itself and after a learned potential has taken the relaxation's first steps. No distortion of lower symmetry was looked for, except any that an order of spins or orbitals brings, so the crystal may be unstable against one.", "Through its 6 S, Ca shares edges with 2 Ca and 2 Sb, and corners with 2 Sb. Through its 4 S, Sb shares edges with 2 Ca, and corners with 2 Ca. That count leaves out K.", "No moments survive from a start with parallel spins.", "The band gap is indirect, from Γ to the zone-boundary point k = (0.5, 0, 0). The least direct gap lies at Γ. Here k is in the reciprocal axes of the conventional cell."], "on_the_method": {"known_error": "On compounds with a large volume per atom in our tests, it missed measured formation enthalpies by 0.06 eV per atom and volumes by 1.7% on average. Its competing phases and elements may have used any of our builds. Put on one zero, their energies agreed within 0.13 meV per atom in nine of ten, but about one magnetic run in fifty ended in another state."}}, "run_times": {"relaxation_and_ground_state": ["The learned potential PET-MAD, first guess at the structure, which DFT may not use (14 atoms): 18 s on 4 vCPUs (Intel Xeon).", "r²SCAN+rVV10 single point, 3 runs (14 atoms): from 14 s (3×3×3 k-mesh) to 32 s (24 k-points, spin-polarised) on 4 vCPUs (Intel Xeon), summing to 72 s.", "r²SCAN+rVV10 single point (14 atoms, 96 k-points): 10 s on 16 vCPUs (Intel Xeon).", "r²SCAN+rVV10 relaxation, 3 runs (14 atoms): from 3 s (3×3×3 k-mesh, 2 steps) to 16 s (24 k-points, 6 steps) on 16 vCPUs, summing to 26 s.", "r²SCAN+rVV10 single point with band energies, 2 runs (14 atoms, 24 k-points): 6 s (bands at 21 k-points) and 13 s (bands at 84 k-points) on 16 vCPUs (Intel Xeon).", "r²SCAN+rVV10 single point with band energies (14 atoms, 24 k-points, bands at 10 k-points): 17 s on 4 vCPUs (Intel Xeon).", "r²SCAN+rVV10+SOC single point with band energies (14 atoms, 3×3×3 k-mesh, bands at 13 k-points): 21 s on 16 vCPUs (Intel Xeon).", "Together these used 27 vCPU-minutes."]}}